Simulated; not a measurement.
{"formula": "Cs2CuMnI6", "space_group": "I4/mmm", "property": "electric field gradients and quadrupole couplings", "method": {"name": "r²SCAN+U+rVV10 (U = 1.7 eV on Mn)", "program": "dft", "known_error": "In our tests on 74 crystals, none a known magnet or with a U, 83 quadrupole couplings lay typically 10% from the measured ones, but small ones can be far off, and in four salts with nearly degenerate d orbitals Fe's Mössbauer splittings were mostly 1.6 to 3 times too large."}, "notes": ["The gradients are for atoms at rest. Vzz is the tensor's principal value of largest size. A coupling is the size of eQVzz/h, for the isotope's tabulated quadrupole moment Q (Stone, IAEA, INDC(NDS)-0833, 2021). A site's number counts its element's sites in the structure's order.", "Spin–orbit coupling is left out, which can move the gradients at and beside I. In our tests it moved some heavy elements' by next to nothing, and Bi's in Bi₂Se₃ by over half.", "The gradients are those of the magnetic state, whose order, uneven filling of the orbitals or slight distortion can give a site a gradient or an asymmetry that the structure's symmetry forbids. Where it makes a site's atoms differ, the largest is given. An NQR line leaves out the hyperfine field of that order, which would split it.", "The remaining notes are on the crystal's structure and ground state.", "r²SCAN binds monovalent Cu in halides too weakly against divalent Cu and the metal, by 0.3 to 0.5 eV for each Cu atom in our tests against measurement. So it makes the real CuCl, CuBr and CuI unstable, and halides with less Cu too stable.", "The ground state's two gaps alone don't show whether spin–orbit coupling has inverted the bands.", "In our tests on five chlorides and bromides, the gap in r²SCAN with a U was up to 1.5 eV too narrow.", "With spin–orbit coupling a gap in r²SCAN+U+rVV10 is usually too narrow, unless the bands are inverted, so it needn't be nearer the real one than the gap without.", "r²SCAN+U+rVV10 can choose the wrong magnetic order, or give one to a crystal that really has none."], "caution": "The crystal's structure or ground state is in some doubt; see the notes after the results.", "values": {"sites": {"Cs": {"Vzz_1e21_V_per_m2": 0.5, "asymmetry": 0.0, "isotope": "133Cs", "quadrupole_coupling_size_MHz": 0.041, "highest_NQR_line_MHz": 0.009}, "Cu": {"Vzz_1e21_V_per_m2": -4.99, "asymmetry": 0.01, "Vzz_axis": "along c", "isotope": "63Cu", "quadrupole_coupling_size_MHz": 26.5, "highest_NQR_line_MHz": 13.3}, "Mn": {"Vzz_1e21_V_per_m2": -5.68, "asymmetry": 0.0, "isotope": "55Mn", "quadrupole_coupling_size_MHz": 45.3, "highest_NQR_line_MHz": 13.6}, "I1": {"Vzz_1e21_V_per_m2": 37.4, "asymmetry": 0.0, "isotope": "127I", "quadrupole_coupling_size_MHz": 621, "highest_NQR_line_MHz": 186}, "I2": {"Vzz_1e21_V_per_m2": 53.2, "asymmetry": 0.05, "isotope": "127I", "quadrupole_coupling_size_MHz": 885, "highest_NQR_line_MHz": 265}}}, "structure": {"cell": {"a": 7.974, "c": 11.856}, "sites": [["Cs", "4d", 0, 0.5, 0.25], ["Cu", "2a", 0, 0, 0], ["Mn", "2b", 0, 0, 0.5], ["I", "4e", 0, 0, 0.2699], ["I", "8h", 0.2368, 0.2368, 0]], "relaxed_in": "r²SCAN+U+rVV10 (U = 1.7 eV on Mn)", "starting_structure": "a calculated one from the Alexandria database"}, "ground_state": {"method": "r²SCAN+U+rVV10", "program": "dft", "energy_above_hull_meV_per_atom": 44, "magnetic_order": "ferrimagnetic"}, "notes_on_the_results": {"notes": ["By Löwdin's projections, Cu's d orbitals hold 9.68 electrons, and dxy + dx²−y² − (dxz + dyz)/2 − dz² is −0.25, with z along the axis of Vzz. These counts move charge from anions to cations, so they compare only between sites with like neighbours, and to about 0.03 electron. A positive imbalance makes Vzz more positive, but uneven p orbitals, which aren't counted, often outweigh it.", "The remaining notes are on the crystal's structure and ground state.", "The crystal's relaxation moved far from the starting structure.", "The electrons with a U may settle in several states, and this is the lowest that a search found in this cell."]}, "run_times": {"this_property": ["r²SCAN+U+rVV10 single point with electric field gradients (20 atoms, 72 k-points, spin-polarised): 93 s on 16 vCPUs (Intel Xeon).", "r²SCAN+U+rVV10 single point (20 atoms, 72 k-points, spin-polarised): 2.6 min on 16 vCPUs (Intel Xeon).", "Together these used 66 vCPU-minutes."]}}